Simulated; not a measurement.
{"formula": "V4CTe5", "space_group": "C2/m", "property": "orbital make-up of the electronic states", "method": {"name": "r²SCAN+rVV10, with Löwdin's projections of the states", "program": "our DFT code", "known_error": "In our tests on 61 crystals, our DFT code and VASP agreed within 0.05 eV on a centre and 1 point on a share nine times in ten, but another choice of orbitals often changes a share by 10 to 60% of itself, and typically moves a centre by 0.1 eV, or by 0.3 for an early metal's d and 0.7 for a metal's p."}, "notes": ["Our DFT code projects the states on free atoms' orbitals, made orthogonal by Löwdin's method, and our own script averages over energy, so counts and shares are approximate.", "A shell's centre is the mean energy of the middle 80% of its filled states, over all its element's atoms, and its marks are the means around their 10% and 90% points. Its count includes its share of the bonds, so a formally empty shell has one too.", "Energies are from the Fermi level, and states are counted down to −17 eV. A shell may have gaps between its marks, so its centre is a mean and needn't be a level. Weight in a distant band can pull a mark far out, and the centre too.", "Densities of states are of both spins, and are converged to about 5%, except beside narrow peaks and in dips. Those at the Fermi level are averaged over about 0.1 eV, so beside a steep edge they take in its tail.", "The rest of the states lies in shells that aren't named, such as most elements' outer s, or in no orbital, as between the atoms. Most metals' empty p shells aren't projected on, so their neighbours' counts and shares take in part of that weight.", "These states are calculated without spin–orbit coupling, which would split Te 5p.", "The remaining notes are on the crystal's structure and ground state.", "r²SCAN+rVV10 can give a metal moments that are too large, or that the real one lacks, and can choose the wrong order."], "structure": {"cell": {"a": 17.02, "b": 3.432, "c": 7.448, "beta": 102.99}, "sites": [["V", "4i", 0.1171, 0, 0.0607], ["V", "4i", 0.4992, 0, 0.1811], ["C", "2a", 0, 0, 0], ["Te", "2c", 0, 0, 0.5], ["Te", "4i", 0.3387, 0, 0.1681], ["Te", "4i", 0.342, 0, 0.6649]], "relaxed_in": "r²SCAN+rVV10", "starting_structure": "a calculated one from the Alexandria database"}, "values": {"filled_shells": {"V 3d": {"electrons_per_atom": 3.9, "centre_eV": -2.22, "lower_mark_eV": -5.5, "upper_mark_eV": -0.5}, "C 2p": {"electrons_per_atom": 3.4, "centre_eV": -4.25, "lower_mark_eV": -5.6, "upper_mark_eV": -2.9}, "Te 5s": {"electrons_per_atom": 1.8, "centre_eV": -11.47, "lower_mark_eV": -12.6, "upper_mark_eV": -7.7}, "Te 5p": {"electrons_per_atom": 4.3, "centre_eV": -3.15, "lower_mark_eV": -5.3, "upper_mark_eV": -0.9}}, "states_at_the_fermi_level_per_eV_per_atom": 0.4, "mean_states_per_eV_per_atom_in_ranges_from_the_fermi_level": {"−1.5 to 0 eV": 0.68, "−0.3 to 0 eV": 0.54, "0 to 0.3 eV": 0.52, "0 to 1.5 eV": 0.86}, "shares_at_the_fermi_level_percent": {"V 3d": 66, "Te 5p": 29, "C 2p": 1, "Te 5s": 1, "the rest": 3}, "states_at_the_fermi_level_per_eV_per_atom_of_its_element": {"V 3d": 0.66, "C 2p": 0.033, "Te 5s": 0.005, "Te 5p": 0.23}}, "ground_state": {"method": "r²SCAN+rVV10", "program": "our DFT code", "energy_above_hull_meV_per_atom": 183, "magnetic_order": "antiferromagnetic"}, "notes_on_the_results": {"notes": ["Within 1.5 eV of the Fermi level the density of states, per eV and atom and averaged over about 0.1 eV, is highest (1.28) at +0.55 eV. Within 1.5 eV of the Fermi level it is lowest (0.35) at +0.05 eV."]}, "run_times": {"this_property": ["Our DFT code, r²SCAN+rVV10 single point with density of states (20 atoms, 363 k-points, 2,000-point k-mesh for the density of states, spin-polarised): 9.6 min on 16 vCPUs (AMD EPYC)."]}}